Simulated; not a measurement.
{"formula": "MnFeSi2", "space_group": "P2_1", "property": "magnetic ground state among collinear orders", "method": {"name": "r²SCAN", "program": "dft", "known_error": "On metals of V to Ni other than oxides and halides in our tests, it told rightly whether a magnet has a net moment or is an antiferromagnet in 82 of 96, made strong magnets' net moments 14% too large on average, and gave moments to 13 of 22 that have no magnetic order. Its competing phases and elements may have used one too. Put on one zero, their energies agreed within 0.13 meV per atom in nine of ten, but about one magnetic run in fifty ended in another state."}, "notes": ["The moments are spins alone, and a site's is that within a sphere whose radius is about 0.4 of its atom's shortest bond.", "A label such as Si1 counts that element's sites, in the structure's order.", "Moments that are too large can reverse the polarisation's sign, as they do in iron.", "r²SCAN puts the magnetic metals Cr, Fe and Co too low in energy beside many of their compounds, so one that has been made can seem unstable, most of all where that element is among its competing phases.", "In our tests r²SCAN made most magnetic metals' net moments too large, a few by over half. A weak moment can be several times too large, and even a large one may not be real."], "caution": "Some of these results are doubtful; see the notes after them.", "values": {"magnetic_order": "ferromagnetic", "kind_of_order_is_decided_in_this_method": true, "net_moment_μB_per_formula_unit": 3.14, "magnetisation_T": 0.81, "site_moments_μB": {"Mn": 1.99, "Fe": 1.48, "Si1": -0.11, "Si2": -0.1}, "spin_polarisation_at_fermi_level_percent": -68, "list_of_orders": [{"order": "parallel spins", "energy_meV_per_magnetic_atom": 0}, {"order": "spins opposed in none of the Mn–Mn pairs at 2.74 Å, 1/4 of the Fe–Mn pairs at 2.76 Å and all at 4.05 Å", "energy_meV_per_magnetic_atom": 31}, {"order": "spins opposed in none of the Mn–Mn pairs at 2.74 Å, 1/4 of the Fe–Mn pairs at 2.76 Å and none at 4.05 Å", "energy_meV_per_magnetic_atom": 35}, {"order": "Fe opposed to Mn (spins opposed in none of the Mn–Mn pairs at 2.74 Å, all of the Fe–Mn pairs at 2.76 Å and all at 4.05 Å) (0.6 μB on Fe)", "energy_meV_per_magnetic_atom": 66}, {"order": "spins opposed in all of the Mn–Mn pairs at 2.74 Å, 1/4 of the Fe–Mn pairs at 2.76 Å and all at 4.05 Å", "energy_meV_per_magnetic_atom": 80}]}, "structure": {"cell": {"a": 4.485, "b": 4.501, "c": 4.499, "beta": 90.56}, "sites": [["Mn", "2a", 0.1371, 0, 0.1098], ["Fe", "2a", 0.3591, 0.7223, 0.6131], ["Si", "2a", 0.1586, 0.2074, 0.5942], ["Si", "2a", 0.3466, 0.5142, 0.1008]], "relaxed_in": "r²SCAN", "starting_structure": "a calculated one from the Materials Project"}, "ground_state": {"method": "r²SCAN", "program": "dft", "energy_above_hull_meV_per_atom": 37}, "notes_on_the_results": {"notes": ["By their coarse meshes of k-points, the list's energies can be several meV off.", "The polarisation is averaged over about 0.1 eV, and is negative since it favours the minority spin.", "This is the lowest state found from 22 collinear starts. The list's distances and energies, per Mn or Fe atom, are from rougher runs with fewer k-points, on the structure relaxed from parallel spins. With the two compared states relaxed and with the full k-points, the best other state lies 22 meV per Mn or Fe atom higher. The list leaves out further states, from +67 up."]}}